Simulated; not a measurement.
{"formula": "Sr4Mg3Rh2", "space_group": "C2/m", "property": "orbital make-up of the electronic states", "method": {"name": "r²SCAN, with Löwdin's projections of the states", "program": "our DFT code", "known_error": "In our tests on 61 crystals, our DFT code and VASP agreed within 0.05 eV on a centre and 1 point on a share nine times in ten, but another choice of orbitals often changes a share by 10 to 60% of itself, and typically moves a centre by 0.1 eV, or by 0.3 for an early metal's d and 0.7 for a metal's p."}, "notes": ["Our DFT code projects the states on free atoms' orbitals, made orthogonal by Löwdin's method, and our own script averages over energy, so counts and shares are approximate.", "A shell's centre is the mean energy of the middle 80% of its filled states, over all its element's atoms, and its marks are the means around their 10% and 90% points. Its count includes its share of the bonds, so a formally empty shell has one too.", "Energies are from the Fermi level, and states are counted down to −12 eV. A shell may have gaps between its marks, so its centre is a mean and needn't be a level. Weight in a distant band can pull a mark far out, and the centre too.", "Densities of states are of both spins, and are converged to about 5%, except beside narrow peaks and in dips. Those at the Fermi level are averaged over about 0.1 eV, so beside a steep edge they take in its tail.", "The rest of the states lies in shells that aren't named, such as most elements' outer s, or in no orbital, as between the atoms. Most metals' empty p shells aren't projected on, so their neighbours' counts and shares take in part of that weight.", "The empty d shell of Sr is projected on for the shares, and not for the counts.", "The d shell of Sr is wide enough to take in part of the neighbours' states, so its weight at the Fermi level can be too high."], "values": {"filled_shells": {"Rh 4d": {"electrons_per_atom": 9.1, "centre_eV": -1.78, "lower_mark_eV": -2.5, "upper_mark_eV": -1.1}}, "states_at_the_fermi_level_per_eV_per_atom": 0.65, "mean_states_per_eV_per_atom_in_ranges_from_the_fermi_level": {"−1.5 to 0 eV": 0.76, "−0.3 to 0 eV": 0.62, "0 to 0.3 eV": 0.59, "0 to 1.5 eV": 0.69}, "shares_at_the_fermi_level_percent": {"Sr 4d": 50, "Rh 4d": 13, "the rest": 37}, "states_at_the_fermi_level_per_eV_per_atom_of_its_element": {"Sr 4d": 0.73, "Rh 4d": 0.37}}, "structure": {"cell": {"a": 17.291, "b": 4.243, "c": 8.004, "beta": 110.64}, "sites": [["Sr", "4i", 0.2259, 0, 0.1783], ["Sr", "4i", 0.4243, 0, 0.6436], ["Mg", "2a", 0, 0, 0], ["Mg", "4i", 0.0946, 0, 0.7498], ["Rh", "4i", 0.4089, 0, 0.0489]], "relaxed_in": "r²SCAN", "starting_structure": "a calculated one from the Alexandria database"}, "ground_state": {"method": "r²SCAN", "program": "our DFT code", "energy_above_hull_meV_per_atom": 47, "magnetic_order": "none"}, "notes_on_the_results": {"notes": ["Within 1.5 eV of the Fermi level the density of states, per eV and atom and averaged over about 0.1 eV, is highest (1.45) at −1.45 eV. It stays above half of that from −2.43 to −1.02 eV, which reaches beyond those 1.5 eV. Within 1.5 eV of the Fermi level it is lowest (0.46) at +0.85 eV."]}, "run_times": {"this_property": ["Our DFT code, r²SCAN single point with density of states, 2 runs (9 atoms, 405 k-points, 2,304-point k-mesh for the density of states): 55 to 62 s each on 16 vCPUs (AMD EPYC).", "Of these, the runs added for the analysis of the shells (methods run: r²SCAN) used 15 vCPU-minutes.", "Of these, the runs added for the analysis of the Fermi level (methods run: r²SCAN) used 17 vCPU-minutes.", "A calculation may also rest on runs that weren't added for it."]}}